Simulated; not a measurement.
{"material": "amorphous SiO₂/largely crystalline HfO₂ with an oxide layer of 75% Sr and 25% Sc", "family": "dipole layers between amorphous silica and largely crystalline hafnia", "design": {"dopant": "Sc", "codopant": "Sr", "share": 75}, "added_cations_1e14_per_cm2": {"Sc": 1.81, "Sr": 5.44}, "method": "Learned potentials made this structure. NEP89 quenched the two films, and PET-MAD relaxed them, and then, with every mass set to 25 u, melted the middle of the stack at 5000 K, held it at 3200 K for 4.5 ps, cooled it to 1400 K in 9 ps and then to 100 K, and relaxed it. r²SCAN at 500 eV (PAW, Γ point, dipole correction) then relaxed it for up to 12 steps, towards 0.12 eV/Å. Atoms tagged 0 stayed where the potentials put them, and those tagged 2 moved as one body. The undoped stacks' and crystalline oxides' values were calculated beforehand in the DFT code, with the same PAW files. A threshold shift is the vacuum step of a blank, which is the same stack with a layer of HfO₂, less this stack's.", "check_against_measurements": "This method missed its check: for six elements, differences between mean shifts were 0.32 V off, where 0.25 was allowed and predicting no change gives 0.44. That supports a large change's direction, and not its size. The other quantities are unchecked. Measured with Sc alone, in other stacks: −0.05 V for a whole film of its oxide, with fixed charge taken out (Adachi et al., ECS Transactions 11(4), 157, 2007). Measured with Sr alone, in other stacks: the most negative of five caps of unknown dose (Kirsch et al., Applied Physics Letters, 2008), whose shifts were 0.25 to 0.6 V in size (Sivasubramani et al., VLSI Symposium 2007).", "limits": "There is no silicon channel, gate metal or fixed charge, and the layer was put at the interface by hand. The potentials have no explicit long-range electrostatics. PET-MAD's energies favour large dipoles more than r²SCAN's do, so it probably exaggerates differences between layers. The slab's free faces can set its gap. The melt's height is fixed by an assumed volume for each oxide, which the added thickness mostly repeats.", "note": "This is one small glass. Its step scatters from glass to glass by 0.6 to 1.2 V, depending on the layer, so only the mean of many is a prediction. A state's shares are as the DFT code divides it among the atoms, and another division would give other shares.", "zero_of_the_shifts": "The blank only adds HfO₂ to HfO₂, which should shift nothing, yet its vacuum step lies 0.26 ± 0.05 V from that of the stack with no layer, for an unknown cause. So the zero of these shifts is unsure by about that much, and those from the blank were mostly more negative than the measured ones.", "threshold_shift_of_all_cells_V": {"mean": -0.955, "standard_error": 0.077, "cells": 127, "mean_from_the_stack_with_no_layer": -0.691}, "r2SCAN": {"vacuum_step_hafnia_less_silica_eV": -1.568, "slab_gap_eV": 3.543, "highest_filled_state_shares": {"O": 0.95, "Si": 0.03, "Hf": 0.0, "Sc": 0.0, "Sr": 0.02}, "lowest_empty_state_shares": {"O": 0.44, "Si": 0.0, "Hf": 0.53, "Sc": 0.01, "Sr": 0.02}, "threshold_shift_V": 0.075, "largest_force_left_eV_per_angstrom": 0.103, "dopants": {"Sc": {"effective_coordination_number": 4.14, "oxygen_bond_angstrom": 2.019, "share_of_its_oxygens_on_Si": 0.22, "share_of_its_oxygens_on_Hf": 0.78}, "Sr": {"effective_coordination_number": 5.15, "oxygen_bond_angstrom": 2.55, "share_of_its_oxygens_on_Si": 0.37, "share_of_its_oxygens_on_Hf": 0.63}}, "Si_O_Si_bridges": 44, "oxygens_on_one_Si": 8, "O_O_bonds": 0}, "HSE06_on_that_structure": {"vacuum_step_hafnia_less_silica_eV": -1.741, "slab_gap_eV": 4.575}, "structure_from_the_learned_potentials": {"cell_angstrom": [10.5, 10.5, 29.0], "elements": "O Si Si O O Si Si O O Si O O Si O O O O O Si O O O O O O O O O Si O O Si O O O Si Si O O O Si O O O Si O O Si O O Si Si Si O Si O O O O Si O O Si Si Si O Si Si O O O O Hf Hf O Hf Hf O O O Hf Hf O O O O O O O O O O Hf O O O Hf Hf Hf O O O O O O Hf O Hf O O O O O O O O O Hf Hf Hf O O O Hf O O O Hf O O Hf Hf Hf O O Hf O O Hf O O Hf O Hf O Sc Sc Sr O O Sr O Sr Sr O O Sr O O O Sr", "tags": "10001011111010010011000010101010111011110000100001011100011010100010011012111211221212221212222112122111222112121122222121111112121121222211112211111111111111111", "positions_angstrom": [[10.073, 0.166, 9.832], [2.773, 7.508, 6.081], [5.548, 6.995, 6.886], [3.584, 1.217, 7.826], [2.707, 0.852, 10.227], [3.217, 6.475, 8.592], [0.854, 5.704, 10.056], [2.94, 2.875, 11.965], [4.8, 9.91, 9.422], [6.139, 9.592, 10.359], [8.711, 2.288, 9.251], [2.497, 7.604, 7.681], [2.057, 1.54, 11.532], [8.548, 8.969, 5.924], [0.393, 4.509, 6.66], [0.1, 6.464, 11.299], [6.854, 7.806, 7.398], [10.115, 5.268, 9.023], [4.041, 0.835, 9.312], [6.712, 8.134, 10.498], [9.142, 8.653, 8.494], [6.147, 5.694, 6.124], [2.276, 0.732, 5.694], [8.913, 0.657, 7.461], [1.514, 4.368, 10.667], [10.33, 0.14, 5.316], [0.541, 2.113, 11.133], [8.212, 4.478, 7.367], [9.651, 1.599, 10.433], [4.796, 1.503, 5.544], [8.652, 4.517, 12.256], [2.027, 4.667, 6.614], [2.31, 6.563, 9.937], [4.441, 9.956, 14.336], [5.026, 2.027, 9.795], [0.05, 9.358, 8.914], [5.478, 3.56, 9.617], [4.513, 7.722, 12.989], [5.628, 10.052, 11.884], [1.962, 7.969, 12.378], [6.69, 4.342, 6.825], [7.545, 0.778, 5.2], [4.416, 7.71, 5.929], [2.776, 3.269, 6.204], [5.337, 9.173, 13.248], [5.593, 3.934, 7.967], [2.401, 5.958, 5.646], [9.656, 5.201, 7.476], [9.346, 6.672, 6.865], [8.61, 1.851, 11.694], [8.824, 0.057, 5.929], [3.05, 4.335, 11.268], [0.548, 8.066, 11.594], [9.799, 8.7, 12.338], [1.202, 10.078, 6.021], [2.55, 5.073, 8.102], [4.798, 6.534, 8.246], [0.83, 8.556, 10.051], [4.243, 4.477, 10.187], [6.364, 1.635, 5.957], [6.748, 3.728, 10.615], [6.475, 1.238, 7.539], [7.648, 3.275, 11.993], [3.366, 1.736, 6.311], [7.773, 1.135, 8.523], [0.888, 9.844, 7.612], [3.062, 6.984, 13.066], [8.456, 7.984, 7.189], [6.737, 3.186, 5.712], [3.161, 5.502, 12.362], [7.263, 0.153, 9.719], [1.851, 8.677, 5.428], [4.291, 6.111, 18.868], [4.558, 2.172, 23.374], [1.383, 8.766, 17.801], [4.768, 3.189, 19.7], [0.222, 9.871, 16.489], [2.807, 1.024, 23.798], [5.34, 2.026, 16.46], [3.017, 7.446, 19.656], [2.805, 10.089, 22.271], [6.31, 10.088, 22.269], [9.606, 8.271, 16.212], [4.557, 3.425, 21.792], [9.9, 9.697, 20.023], [6.31, 8.715, 23.739], [9.808, 8.714, 23.75], [8.068, 8.677, 21.787], [4.755, 9.771, 17.782], [2.805, 6.276, 23.799], [6.252, 10.002, 20.14], [4.558, 0.7, 21.983], [9.805, 4.834, 22.275], [8.057, 5.953, 21.979], [6.308, 1.023, 23.797], [4.454, 4.214, 18.003], [8.015, 9.096, 19.417], [4.557, 7.422, 23.371], [2.023, 7.253, 16.314], [1.049, 8.676, 21.787], [8.06, 3.427, 21.79], [5.628, 7.488, 19.122], [6.609, 2.384, 19.243], [6.182, 4.831, 20.105], [1.056, 0.704, 21.982], [2.804, 4.836, 22.277], [4.556, 5.95, 21.984], [0.978, 4.916, 19.057], [2.496, 6.556, 14.519], [6.309, 3.464, 23.745], [2.878, 4.747, 20.02], [8.059, 0.703, 21.979], [10.285, 1.034, 17.574], [9.862, 4.26, 20.092], [1.056, 3.425, 21.795], [2.803, 8.716, 23.739], [6.307, 6.275, 23.798], [8.059, 2.17, 23.372], [6.307, 4.837, 22.274], [7.91, 3.924, 19.53], [4.558, 8.675, 21.787], [3.788, 6.819, 17.086], [2.665, 9.955, 20.188], [4.456, 9.076, 19.576], [1.705, 8.987, 15.296], [0.046, 0.705, 14.964], [0.226, 6.711, 19.517], [8.059, 7.422, 23.37], [2.247, 3.17, 15.346], [9.803, 3.462, 23.749], [0.506, 2.386, 16.155], [3.466, 2.566, 16.845], [1.054, 7.423, 23.372], [3.815, 1.746, 18.847], [9.804, 6.271, 23.799], [9.808, 10.084, 22.273], [9.807, 1.019, 23.8], [1.055, 5.951, 21.983], [1.158, 8.372, 19.729], [7.569, 10.092, 17.78], [1.426, 3.276, 17.942], [9.065, 6.459, 17.009], [2.807, 3.465, 23.75], [1.056, 2.17, 23.377], [2.313, 0.916, 16.517], [5.974, 0.801, 17.934], [2.591, 0.107, 14.596], [7.31, 3.773, 15.45], [8.188, 7.412, 18.486], [8.408, 4.541, 17.792], [6.194, 8.211, 16.324], [6.792, 8.79, 13.87], [7.905, 6.983, 12.148], [0.379, 4.15, 13.208], [0.723, 5.882, 17.125], [6.849, 2.844, 13.29], [1.275, 1.334, 19.421], [1.957, 0.611, 12.799], [9.737, 3.519, 15.231], [7.646, 6.218, 15.734], [8.635, 0.02, 13.42]]}, "structure_after_r2SCAN": {"cell_angstrom": [10.5, 10.5, 29.0], "elements": "O Si Si O O Si Si O O Si O O Si O O O O O Si O O O O O O O O O Si O O Si O O O Si Si O O O Si O O O Si O O Si O O Si Si Si O Si O O O O Si O O Si Si Si O Si Si O O O O Hf Hf O Hf Hf O O O Hf Hf O O O O O O O O O O Hf O O O Hf Hf Hf O O O O O O Hf O Hf O O O O O O O O O Hf Hf Hf O O O Hf O O O Hf O O Hf Hf Hf O O Hf O O Hf O O Hf O Hf O Sc Sc Sr O O Sr O Sr Sr O O Sr O O O Sr", "tags": "10001011111010010011000010101010111011110000100001011100011010100010011012111211221212221212222112122111222112121122222121111112121121222211112211111111111111111", "positions_angstrom": [[10.082, 0.155, 9.832], [2.773, 7.508, 6.081], [5.548, 6.995, 6.886], [3.584, 1.217, 7.826], [2.73, 0.767, 10.234], [3.217, 6.475, 8.592], [0.864, 5.685, 10.043], [2.988, 2.827, 11.909], [4.824, 9.89, 9.333], [6.124, 9.579, 10.309], [8.752, 2.289, 9.196], [2.497, 7.604, 7.681], [2.08, 1.509, 11.514], [8.548, 8.969, 5.924], [0.393, 4.509, 6.66], [0.108, 6.401, 11.315], [6.854, 7.806, 7.398], [10.115, 5.268, 9.023], [4.048, 0.812, 9.299], [6.718, 8.14, 10.493], [9.142, 8.653, 8.494], [6.147, 5.694, 6.124], [2.276, 0.732, 5.694], [8.913, 0.657, 7.461], [1.515, 4.328, 10.613], [10.33, 0.14, 5.316], [0.593, 2.09, 11.076], [8.212, 4.478, 7.367], [9.699, 1.621, 10.38], [4.796, 1.503, 5.544], [8.5, 4.529, 12.289], [2.027, 4.667, 6.614], [2.319, 6.549, 9.942], [4.457, 9.782, 14.335], [5.01, 2.013, 9.796], [0.05, 9.358, 8.914], [5.461, 3.542, 9.588], [4.42, 7.636, 12.898], [5.526, 10.031, 11.818], [1.914, 7.987, 12.297], [6.69, 4.342, 6.825], [7.545, 0.778, 5.2], [4.416, 7.71, 5.929], [2.776, 3.269, 6.204], [5.264, 9.065, 13.128], [5.593, 3.934, 7.967], [2.401, 5.958, 5.646], [9.656, 5.201, 7.476], [9.346, 6.672, 6.865], [8.661, 1.93, 11.612], [8.824, 0.057, 5.929], [3.036, 4.288, 11.231], [0.471, 8.031, 11.563], [9.71, 8.651, 12.285], [1.202, 10.078, 6.021], [2.55, 5.073, 8.102], [4.798, 6.534, 8.246], [0.788, 8.491, 10.021], [4.247, 4.473, 10.177], [6.364, 1.635, 5.957], [6.771, 3.723, 10.513], [6.475, 1.238, 7.539], [7.602, 3.25, 11.902], [3.366, 1.736, 6.311], [7.773, 1.135, 8.523], [0.888, 9.844, 7.612], [2.948, 6.944, 12.981], [8.456, 7.984, 7.189], [6.737, 3.186, 5.712], [3.109, 5.447, 12.338], [7.26, 0.18, 9.745], [1.851, 8.677, 5.428], [3.846, 6.152, 18.728], [3.998, 2.162, 23.076], [0.953, 8.797, 17.539], [4.227, 3.196, 19.409], [-0.116, 9.876, 16.09], [2.247, 1.014, 23.5], [4.751, 2.093, 16.09], [2.486, 7.454, 19.41], [2.245, 10.08, 21.973], [5.75, 10.078, 21.971], [9.383, 8.195, 15.831], [3.997, 3.415, 21.494], [9.322, 9.672, 19.728], [5.75, 8.705, 23.441], [9.248, 8.704, 23.452], [7.508, 8.667, 21.489], [4.203, 9.772, 17.464], [2.245, 6.266, 23.501], [5.676, 10.063, 19.847], [3.998, 0.69, 21.685], [9.245, 4.824, 21.977], [7.497, 5.943, 21.681], [5.748, 1.013, 23.499], [3.91, 4.275, 17.747], [7.419, 9.102, 19.09], [3.997, 7.413, 23.073], [1.654, 7.285, 16.132], [0.489, 8.667, 21.489], [7.5, 3.417, 21.492], [5.177, 7.562, 18.969], [6.068, 2.433, 18.89], [5.613, 4.862, 19.807], [0.496, 0.694, 21.684], [2.244, 4.826, 21.979], [3.996, 5.94, 21.686], [0.476, 4.926, 18.785], [2.284, 6.532, 14.399], [5.749, 3.455, 23.447], [2.354, 4.744, 19.761], [7.5, 0.694, 21.681], [9.891, 0.951, 17.288], [9.326, 4.251, 19.78], [0.496, 3.415, 21.497], [2.243, 8.706, 23.441], [5.747, 6.265, 23.5], [7.5, 2.16, 23.075], [5.747, 4.827, 21.976], [7.361, 3.961, 19.225], [3.998, 8.665, 21.489], [3.397, 6.873, 16.934], [2.11, 9.982, 19.898], [3.904, 9.13, 19.274], [1.486, 9.024, 15.07], [-0.503, 0.758, 14.674], [-0.34, 6.721, 19.189], [7.499, 7.413, 23.072], [1.696, 3.335, 15.075], [9.243, 3.452, 23.451], [0.012, 2.372, 15.882], [2.932, 2.751, 16.549], [0.494, 7.414, 23.074], [3.332, 1.763, 18.503], [9.244, 6.261, 23.502], [9.248, 10.075, 21.975], [9.247, 1.01, 23.502], [0.495, 5.941, 21.686], [0.59, 8.383, 19.43], [7.003, 10.163, 17.5], [0.915, 3.281, 17.684], [8.668, 6.462, 16.652], [2.247, 3.455, 23.452], [0.496, 2.16, 23.079], [1.894, 1.024, 16.175], [5.378, 0.857, 17.577], [2.636, 0.036, 14.544], [6.885, 3.803, 15.154], [7.657, 7.53, 17.967], [7.843, 4.632, 17.522], [5.797, 8.197, 16.097], [6.717, 8.676, 13.705], [7.817, 6.929, 12.227], [0.27, 4.306, 13.206], [0.345, 5.888, 16.874], [6.716, 2.659, 13.079], [0.722, 1.361, 19.176], [1.987, 0.598, 12.799], [9.308, 3.655, 15.125], [7.324, 6.23, 15.318], [8.275, 0.024, 13.118]]}, "run_times": ["melt and quench of 2 cells with the learned potential PET-MAD, 64 runs (161 atoms): 1,983 to 5,101 s each on 4 vCPUs (AMD EPYC, Intel Xeon).", "r²SCAN relaxation, 127 runs (161 atoms): 94 to 748 s each on 16 vCPUs (AMD EPYC, Intel Xeon).", "HSE06 single point, 4 runs (161 atoms): 388 to 964 s each on 16 vCPUs (AMD EPYC, Intel Xeon)."]}